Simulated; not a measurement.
{"formula": "Zr4Bi3", "space_group": "I-43d", "property": "electric field gradients and quadrupole couplings", "method": {"name": "r²SCAN", "program": "dft", "known_error": "In our tests on 74 crystals, 83 quadrupole couplings of various elements lay typically 10% from the measured ones, and within 25% four times in five, though small ones can be far off."}, "notes": ["The gradients are for atoms at rest. Vzz is the tensor's principal value of largest size. A coupling is the size of eQVzz/h, for the isotope's tabulated quadrupole moment Q (Stone, IAEA, INDC(NDS)-0833, 2021, and for Bi arXiv:2503.19488). The gradients are calculated with harder PAW data than usual, which can change the gradients at elements other than Bi by about a tenth.", "Spin–orbit coupling is left out, which can move the gradients at and beside Bi. In our tests it moved some heavy elements' by next to nothing, and Bi's in Bi₂Se₃ by over half."], "caution": "Some of these results are doubtful; see the notes after them.", "values": {"sites": {"Zr": {"Vzz_1e21_V_per_m2": 3.63, "asymmetry": 0.0, "isotope": "91Zr", "quadrupole_coupling_size_MHz": 15.5, "highest_NQR_line_MHz": 4.64}, "Bi": {"Vzz_1e21_V_per_m2": 8.31, "asymmetry": 0.0, "Vzz_axis": "along ⟨100⟩", "isotope": "209Bi", "quadrupole_coupling_size_MHz": 84.8, "highest_NQR_line_MHz": 14.1}}}, "structure": {"cell": {"a": 8.825}, "sites": [["Zr", "16c", 0.0801, 0.0801, 0.0801], ["Bi", "12a", 0.375, 0, 0.25]], "relaxed_in": "r²SCAN", "starting_structure": "a calculated one, made by putting other elements into a structure from the Materials Project or the Crystallography Open Database and relaxing it with the learned potential PET-OMat"}, "ground_state": {"method": "r²SCAN", "program": "dft", "energy_above_hull_meV_per_atom": 46, "magnetic_order": "none"}, "notes_on_the_results": {"notes": ["Among the atoms of Bi, Vzz lies along 3 different directions.", "By Löwdin's projections, Bi's p orbital along the axis of Vzz holds 1.22 electrons, and the two across it 1.25 each on average. These counts move charge from anions to cations, so they compare only between sites with like neighbours, and to about 0.03 electron. In our tests an imbalance of under 0.2 electron followed the gradient poorly.", "At Zr, a coarser mesh of k-points may change the gradient by up to a quarter, or by 0.04 × 10²¹ V/m² where it is small."]}, "run_times": {"this_property": ["r²SCAN single point with electric field gradients, 2 runs (14 atoms, 800 eV cutoff): 47 s (7×7×7 k-mesh) and 67 s (500 k-points) on 4 vCPUs (AMD EPYC).", "r²SCAN single point (14 atoms, 7×7×7 k-mesh): 20 s on 4 vCPUs (AMD EPYC).", "Together these used 8.9 vCPU-minutes."]}}